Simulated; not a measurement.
{"formula": "SrCaRh2Si2", "space_group": "P4mm", "property": "electric field gradients and quadrupole couplings", "method": {"name": "r²SCAN", "program": "dft", "known_error": "In our tests on 74 crystals, 83 quadrupole couplings of various elements lay typically 10% from the measured ones, and within 25% four times in five, though small ones can be far off."}, "notes": ["The gradients are for atoms at rest. Vzz is the tensor's principal value of largest size. A coupling is the size of eQVzz/h, for the isotope's tabulated quadrupole moment Q (Stone, IAEA, INDC(NDS)-0833, 2021). A site's number counts its element's sites in the structure's order."], "caution": "Some of these results are doubtful; see the notes after them.", "structure": {"cell": {"a": 4.074, "c": 8.057}, "sites": [["Sr", "1a", 0, 0, 0], ["Ca", "1b", 0.5, 0.5, 0.3701], ["Rh", "2c", 0.5, 0, 0.6657], ["Si", "1a", 0, 0, 0.5096], ["Si", "1b", 0.5, 0.5, 0.8187]], "relaxed_in": "r²SCAN", "starting_structure": "a calculated one from the Open Quantum Materials Database"}, "values": {"sites": {"Sr": {"Vzz_1e21_V_per_m2": -4.35, "asymmetry": 0.0, "isotope": "87Sr", "quadrupole_coupling_size_MHz": 32.1, "highest_NQR_line_MHz": 5.35}, "Ca": {"Vzz_1e21_V_per_m2": -1.01, "asymmetry": 0.0, "Vzz_axis": "along c", "isotope": "43Ca", "quadrupole_coupling_size_MHz": 0.994, "highest_NQR_line_MHz": 0.213}, "Rh": {"Vzz_1e21_V_per_m2": -0.47, "asymmetry": 0.38}, "Si1": {"Vzz_1e21_V_per_m2": 0.57, "asymmetry": 0.0}, "Si2": {"Vzz_1e21_V_per_m2": 0.73, "asymmetry": 0.0}}}, "ground_state": {"method": "r²SCAN", "program": "dft", "energy_above_hull_meV_per_atom": 19, "magnetic_order": "none"}, "notes_on_the_results": {"notes": ["At Sr, Rh, Si1 and Si2, a coarser mesh of k-points may change the gradient by up to a quarter, or by 0.04 × 10²¹ V/m² where it is small."]}, "run_times": {"this_property": ["r²SCAN single point with electric field gradients (6 atoms, 2,744 k-points): 13 s on 16 vCPUs (AMD EPYC).", "r²SCAN single point with electric field gradients (6 atoms, 1,440 k-points): 27 s on 4 vCPUs (AMD EPYC).", "Together these used 5.3 vCPU-minutes."]}}